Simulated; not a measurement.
{"formula": "La3Ag4Si4", "space_group": "Immm", "property": "relaxed structure and formation energy", "method": {"name": "r²SCAN", "program": "dft", "known_error": "On alloys and other crystals with few anions or none in our tests, it missed measured formation enthalpies by 0.05 eV per atom and volumes by 1.5% on average. Its competing phases and elements may have used any of our builds. Put on one zero, their energies agreed within 0.13 meV per atom in nine of ten, but about one magnetic run in fifty ended in another state."}, "notes": ["A learned potential took the relaxation's first steps, and DFT finished it. No distortion of lower symmetry was looked for, except any that an order of spins or orbitals brings, so the crystal may be unstable against one.", "The hull is built from a list of measured and predicted phases of these elements, in the same method. Most of those were relaxed by a learned potential and then loosely by DFT, which in a few left the potential's cell as it was.", "In our tests the cohesive energies of 22 transition metals missed by 0.4 eV per atom on average, and a compound carries its elements' errors in proportion.", "The states at the Fermi level are averaged over about 0.1 eV.", "A label such as La1 counts that element's sites, in the structure's order.", "The formation energy is relative to double hcp La, fcc Ag and diamond Si.", "Our list of phases has no other structure of this formula, so none was compared."], "structure": {"cell": {"a": 4.491, "b": 7.112, "c": 14.81}, "sites": [["La", "2a", 0, 0, 0], ["La", "4j", 0.5, 0, 0.3692], ["Ag", "8l", 0, 0.3068, 0.3345], ["Si", "4h", 0, 0.1706, 0.5], ["Si", "4i", 0, 0, 0.2155]], "relaxed_in": "r²SCAN", "before_relaxation": {"source": "a calculated one from the Open Quantum Materials Database", "space_group": "Immm", "cell": {"a": 4.479, "b": 7.143, "c": 14.78}, "sites": [["La", "2a", 0, 0, 0], ["La", "4j", 0.5, 0, 0.371], ["Ag", "8l", 0, 0.3053, 0.3332], ["Si", "4h", 0, 0.1717, 0.5], ["Si", "4i", 0, 0, 0.2164]]}}, "values": {"formation_energy_eV_per_atom": -0.534, "energy_above_hull_meV_per_atom": 41, "cohesive_energy_eV_per_atom": 4.35, "band_gap_eV": 0.0, "states_at_fermi_level_per_eV_per_atom": 0.28, "unenhanced_sommerfeld_coefficient_mJ_per_K2_per_mol_of_atoms": 0.66, "density_g_per_cm3": 6.74, "volume_Å3_per_atom": 21.5, "magnetic_order": "none", "dimensions_of_bonding": 3, "is_polar": false, "nearest_neighbours_Å": {"Si–Si": 2.43, "Ag–Si": 2.64, "La–Ag": 3.17, "La–Si": 3.19}, "neighbours": {"La1": "6 Si (2 at 3.19 and 4 at 3.25 Å) and 8 Ag at 3.60 Å", "La2": "6 Ag (4 at 3.17 and 2 at 3.31 Å), 6 Si at 3.20 Å and 1 La at 3.88 Å [2 more Si at 3.77 Å]", "Ag": "4 Si (1 at 2.64, 2 at 2.74 and 1 at 2.81 Å), 1 Ag at 2.75 Å and 5 La (2 at 3.17, 1 at 3.31 and 2 at 3.60 Å) [2 more Ag at 3.46 Å]", "Si1": "1 Si at 2.43 Å, 2 Ag at 2.64 Å and 6 La (4 at 3.20 and 2 at 3.25 Å)", "Si2": "6 Ag (4 at 2.74 and 2 at 2.81 Å) and 3 La (1 at 3.19 and 2 at 3.20 Å) [2 more La at 3.77 Å]"}, "lowest_mixture_of_other_formulas": [{"formula": "La2AgSi3", "space_group": "Fmmm", "share_of_atoms": 0.727, "formation_energy_eV_per_atom": -0.743, "structure_is_from": "OQMD"}, {"formula": "La14Ag51", "space_group": "P-6", "share_of_atoms": 0.141, "formation_energy_eV_per_atom": -0.253, "structure_is_from": "the Materials Project"}, {"formula": "Ag", "share_of_atoms": 0.132}], "energy_above_that_mixture_meV_per_atom": 41}, "notes_on_the_results": {"notes": ["The relaxed crystal is itself among the listed phases, one built by analogy with a form of La₃Ag₄Sn₄.", "No lower state came from starting with parallel spins."]}, "run_times": {"relaxation_and_ground_state": ["The learned potential PET-MAD, first guess at the structure, which DFT may not use (11 atoms): 10 s on 4 vCPUs (Intel Xeon).", "r²SCAN single point, 4 runs (11 atoms): from 9 s (135 k-points, light settings) to 18 s (135 k-points, spin-polarised, light settings) on 4 vCPUs, summing to 61 s.", "r²SCAN single point (11 atoms, 432 k-points): 10 s on 16 vCPUs (AMD EPYC).", "r²SCAN relaxation, 2 runs (11 atoms): 8 s (160 k-points, 5 steps) and 12 s (432 k-points, 4 steps) on 16 vCPUs (AMD EPYC).", "r²SCAN single point with band energies (11 atoms, 192 k-points, bands at 175 k-points): 12 s on 16 vCPUs (AMD EPYC).", "Together these used 16 vCPU-minutes."]}}